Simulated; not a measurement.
{"formula": "MgHfCu2", "space_group": "Fm-3m", "property": "Bader charges", "method": {"name": "r²SCAN, with Bader's analysis of the density", "program": "our DFT code", "known_error": "In our tests on over 100 crystals, our DFT code's and VASP's mean charges of an element differed by 0.01 e in the median, and by about 0.3 e at most, in perchlorates, where our DFT code's match a calculation with all the electrons."}, "notes": ["A Bader charge is not an oxidation state: in a salt it's usually smaller, and in an alloy it also counts how the atoms share the space.", "Our own script averages the atoms' charges, and gives any maximum of the density on a bond between two like atoms of a non-metal or metalloid to those atoms.", "Electrons between the atoms, as in an electride, count as an atom's unless the density has a maximum there.", "The values leave out spin–orbit coupling."], "values": {"mean_charges_e": {"Mg": 1.57, "Hf": 1.34, "Cu": -1.46}, "mean_basin_volumes_Å3": {"Mg": 5.5, "Hf": 15.6, "Cu": 20.7}}, "structure": {"cell": {"a": 6.3}, "sites": [["Mg", "4a", 0, 0, 0], ["Hf", "4b", 0.5, 0.5, 0.5], ["Cu", "8c", 0.25, 0.25, 0.25]], "relaxed_in": "r²SCAN", "starting_structure": "a calculated one from the Open Quantum Materials Database"}, "ground_state": {"method": "r²SCAN", "program": "our DFT code", "energy_above_hull_meV_per_atom": 9, "magnetic_order": "none"}, "run_times": {"this_property": ["Our DFT code, r²SCAN single point with Bader charges (4 atoms, 15×15×15 k-mesh): 12 s on 4 vCPUs (AMD EPYC)."]}}